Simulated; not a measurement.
{"formula": "C9H18ClN", "space_group": "P2_1", "property": "spin–orbit splittings at the band edges", "method": {"name": "r²SCAN with spin–orbit coupling", "program": "dft", "known_error": "In our tests on 11 semiconductors with no atom heavier than tellurium, r²SCAN's split-off energies were typically 5% under the measured ones (in Carrier and Wei, arXiv:cond-mat/0403409), while its gaps are usually too narrow, and its spin splittings have had only one test against measurement (Sakano et al., arXiv:1205.3005)."}, "notes": ["The bands, and so the gap, were made self-consistent with spin–orbit coupling, with no atom moved.", "Coordinates of k are in the reciprocal axes of the conventional cell.", "The remaining notes are on the crystal's structure and ground state.", "In a crystal of molecules, the gap in r²SCAN+rVV10 was typically 35 to 45% narrower than by G₀W₀ in our tests."], "structure": {"cell": {"a": 5.941, "b": 10.21, "c": 7.784, "beta": 96.29}, "sites": [["C", "2a", -0.0009, 0, 0.1195], ["C", "2a", 0.0574, 0.1471, 0.1151], ["C", "2a", 0.191, 0.578, 0.6272], ["C", "2a", 0.159, 0.5275, 0.1939], ["C", "2a", 0.2013, 0.6688, 0.9292], ["C", "2a", 0.1349, 0.9276, 0.4142], ["C", "2a", 0.2145, 0.5281, 0.0075], ["C", "2a", 0.3124, 0.6707, 0.7621], ["C", "2a", 0.4272, 0.4479, -0.0031], ["H", "2a", 0.0021, 0.5785, 0.2133], ["H", "2a", 0.0631, 0.6307, 0.5428], ["H", "2a", 0.1734, 0.3843, 0.7107], ["H", "2a", 0.1195, 0.926, 0.0865], ["H", "2a", 0.1399, 0.1908, 0.2338], ["H", "2a", 0.1542, 0.1695, 0.0078], ["H", "2a", 0.0753, 0.9015, 0.5369], ["H", "2a", 0.1471, 0.4267, 0.24], ["H", "2a", 0.2617, 0.7479, 0.0165], ["H", "2a", 0.3075, 0.5315, 0.5474], ["H", "2a", 0.2158, 0.8434, 0.3607], ["H", "2a", 0.3068, 0.7688, 0.706], ["H", "2a", 0.2513, 0.0101, 0.4335], ["H", "2a", 0.298, 0.5756, 0.2733], ["H", "2a", 0.4022, 0.3483, 0.042], ["H", "2a", 0.4791, 0.44, 0.8671], ["H", "2a", 0.4913, 0.6455, 0.7878], ["H", "2a", 0.4343, 0.9919, 0.9179], ["N", "2a", 0.0659, 0.4671, 0.7052], ["Cl", "2a", 0.3387, 0.2301, 0.6234]], "relaxed_in": "r²SCAN+rVV10", "starting_structure": "a measured one from the Crystallography Open Database"}, "values": {"r²SCAN_gap_without_the_coupling_eV": 5.84, "r²SCAN_gap_with_the_coupling_eV": 5.83, "valence_top_at": "near k = (0.42, 0, 0.42)", "conduction_bottom_at": "Γ", "valence_spin_splitting_meV": 8, "valence_spin_splitting_coefficient_α_eV_Å": 0.05, "conduction_spin_splitting_meV": 0, "conduction_spin_splitting_coefficient_α_eV_Å": "under 0.05"}, "ground_state": {"method": "r²SCAN+rVV10", "program": "dft", "energy_above_hull_meV_per_atom": 127, "magnetic_order": "none"}, "notes_on_the_results": {"notes": ["Without the coupling, neither edge is a threefold level that lies clear of the other bands, so no split-off energy is given.", "Spins at the valence edge: the band's two branches lie 7.7 meV apart. The edge lies 0.117 Å⁻¹ from the zone-boundary point k = (0.5, 0, −0.5), where time reversal makes them meet, and 3.6 meV higher than the band there. Near that point they part by 2αk, with a linear coefficient α of 0.05 eV Å along [0 1 0] and under 0.05 across it. The spins point towards the point or away from it, in a radial pattern, one way where k lies roughly along [1 0 0] and the other way where it lies across that. Their component along any one axis makes up at most 65% of their squared length, with each direction of k weighted by its splitting squared. Rashba's pattern makes up 5% of the spins' squared length, with the same weights.", "Spins at the conduction edge: the band's two branches lie within 1 meV of each other. Near Γ they have no splitting that is linear in k, or one with a coefficient under 0.05 eV Å.", "The remaining notes are on the crystal's structure and ground state.", "Its volume ends 5% smaller than in the measured structure from which it began. The calculation leaves out thermal and zero-point expansion."]}, "run_times": {"this_property": ["r²SCAN single point, 2 runs (58 atoms): 8 s (24 k-points) and 19 s (80 k-points) on 16 vCPUs (AMD EPYC).", "r²SCAN single point with band energies, 2 runs (58 atoms, 24 k-points): 12 s (bands at 20 k-points) and 27 s (bands at 75 k-points) on 16 vCPUs (AMD EPYC).", "r²SCAN+SOC single point with band energies (58 atoms, 24 k-points, with a search for the band edges over many further k-points): 90 s on 16 vCPUs (AMD EPYC).", "Together these used 42 vCPU-minutes."]}}